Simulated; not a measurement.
{"step": "H2* → 2 H*", "covered_by": "F*, 9 in the cell, or 7.2 a nm²", "face": "tetragonal WSi₂(112)", "about": "Part of a network of reactions for the thermal atomic layer deposition of WSi2 on itself. The slab was cut from the crystal at rev-vdW-DF2's lattice (a = 3.226, c = 7.858 Å), and is 8.4 Å thick, with its lowest 57% of atoms held and Si outermost. In rev-vdW-DF2 it had the lowest surface energy of 19 endings of 9 low-index faces that aren't polar, each in its smallest cell, at chemical potentials midway between those of the film's equilibria with its two neighbouring solids. In rev-vdW-DF2's tests of this slab with Cl, CO and an adatom, a finer k-mesh than the energies' moved an energy of adsorption by up to 0.005 eV (0.3%), a wider cell (where the site was the same) by 0.04 eV (2.4%), and more held layers by 0.09 eV (5.5%), where the percentages are of those energies' mean size. Its outer atoms shift off their symmetric places, in patterns that lie within 0.02 eV a cell of one another. The film is taken to be this form of the crystal, though it may grow in another, or be amorphous.", "method": "Plane-wave PAW DFT in our DFT code. rev-vdW-DF2 made the structures and vibrations, from starts that learned potentials proposed, and r²SCAN+rVV10, optB88-vdW and RPBE are single points on those structures. optB88-vdW is close kin to rev-vdW-DF2, so their agreement shows little. RPBE has no dispersion, so it binds large fragments too weakly, to the slab and to each other. A star marks what is adsorbed. Energies are electronic, with no zero-point energy unless they say so. PET-MAD ran with D3 dispersion. The slab is W24Si60, with its lowest 48 atoms held, in a cell of 1.24 nm² by 25 Å, with a dipole correction. Its k-mesh is 2×2 shifted for structures and 3×3 for energies, which are extrapolated from a Gaussian smearing of 0.2 eV. Each energy had a search for lower electronic states. rev-vdW-DF2's also tested for a magnet, and the other methods have spin only where it found one. In a bond or a structure the slab's atoms are marked (s) and the layer's (l), and z is from the slab's highest atom under the layer alone. Atoms count as bonded within 1.22 times the sum of their covalent radii plus 0.1 Å, and hollows of different stacking aren't told apart. Wavenumbers are with the slab held still, so by the reduced mass the stretch of a bond to one of its atoms is too low, by up to about half where that atom is much the lighter. The layer is held still too, so the stretch of a heavy atom's bond to one of its light atoms can be several times too low. The layer's copies are spectators, and whatever the equation names is added to them. Every structure has that same count, which stay whole on the slab but are arranged anew, and its energy is taken against the layer alone, as its own search arranged it, which needn't be the lowest way. What is added can squeeze the spectators into the rest of a small cell, which can cost more than on a wide face at this coverage. Only a metal atom that is added, bare or in a complex, may bond to spectators, and not if one of its ligands is their like. Any other bond to one counts as another species, and so as another step. Whether such a layer would form, or last at a process's temperature, isn't tested here. Each reactant and product is at its lowest found, in a cell of its own with the whole layer. But H2* was sought by landing the free molecule, so a lower form may lie behind a barrier. A path may pass through such a form, and the values still count from the given one.", "the_layer_alone_in_rev-vdW-DF2": {"copies_by_their_bonds": {"F to 1 Si": 7, "F to 1 Si and 1 W": 2}, "it_rebuilds_the_face": "It moves atoms of the slab by up to about 1.4 Å."}, "search": "The learned potential PET-MAD began 18 scans and 40 guesses with the bonds half made, tried tops in 80 further arrangements of the spectators, and refined the lowest. DFT tried 3 of its lowest paths, and a lower one may exist. Moves between sites, of the spectators too, are taken to be faster than the step.", "known_errors": ["Against 15 barriers of small molecules on Ru, Rh, Ir and NiAl, derived from measurements (three are those of functionals that match molecular beams, one of them RPBE), the mean absolute error was 0.41 eV (46% of the mean size) in rev-vdW-DF2, 0.50 (55%) in r²SCAN+rVV10, 0.35 (39%) in optB88-vdW and 0.16 (18%) in RPBE. On average rev-vdW-DF2 put the 7 from the gas 0.56 eV (77%) too low, the 5 splittings on the surface 0.29 eV (31%) too low and the 3 recombinations 0.28 eV (22%) too high. In rev-vdW-DF2, 29 differences between them of over 0.2 eV (0.87 on average) were 58% off, and 86% had the right sign. So rev-vdW-DF2 missed our pass mark (0.2 eV and 25%, with differences under 50% off and 85% right in sign). RPBE met it. Trends between faces are barely tested. No measured case had a halogen, a precursor or a large ligand, or was on Mo or a silicide.", "That check is of clean faces. Among spectators only two values were checked, water's binding among O on Ru and CO's barrier to burning among O on Rh (with 0.44 of a layer, against the measured 0.5), and the mean absolute error was 0.18 eV (20% of the mean size) in rev-vdW-DF2, 0.33 (37%) in r²SCAN+rVV10, 0.18 (21%) in optB88-vdW and 0.27 (30%) in RPBE. These are too few for a pass.", "A lower arrangement may exist. A fragment that is no step's reactant has seldom had such a start.", "Of 161 random states and tops on covered faces, a search twice as long from another seed found one lower by over 0.1 eV for 29 (18%), by 1.12 eV at most, and only a higher one for 25. It found one for 1 of the 2 that had none.", "In 14 random cases with no spin in the narrower cells, VASP's r²SCAN+rVV10 gave the saddles' heights over their two ends within 0.008 eV of this program's on average (1.0% of their mean size), and 0.04 eV at worst."], "outcome": "The top is a saddle that was converged on DFT's forces, with a negative curvature along its mode. DFT relaxations from its two sides gave the structures before and after it. Those could stop at 0.05 eV/Å, so either may be a shelf and no true minimum.", "top_above_the_reactants_eV": {"covered": {"rev-vdW-DF2": 1.03, "r²SCAN+rVV10": 0.93, "optB88-vdW": 1.12, "RPBE": 1.18, "range": "0.25 eV, 23% of their mean size (0.19 eV without RPBE)"}, "clean": {"rev-vdW-DF2": 0.65, "r²SCAN+rVV10": 0.6, "optB88-vdW": 0.72, "RPBE": 0.73}}, "top_above_the_free_molecule_eV": {"covered": {"rev-vdW-DF2": 0.94, "r²SCAN+rVV10": 0.84, "optB88-vdW": 1.0, "RPBE": 1.21, "range": "0.37 eV, 37% of their mean size (0.16 eV without RPBE)", "signs": "agree"}, "clean": {"rev-vdW-DF2": 0.59, "r²SCAN+rVV10": 0.55, "optB88-vdW": 0.64, "RPBE": 0.75}}, "top_above_the_products_eV": {"covered": {"rev-vdW-DF2": 1.53, "r²SCAN+rVV10": 1.61, "optB88-vdW": 1.52, "RPBE": 1.53, "range": "0.09 eV, 6% of their mean size (0.09 eV without RPBE)"}, "clean": {"rev-vdW-DF2": 1.73, "r²SCAN+rVV10": 1.92, "optB88-vdW": 1.8, "RPBE": 1.8}}, "reaction_energy_eV": {"covered": {"rev-vdW-DF2": -0.5, "r²SCAN+rVV10": -0.69, "optB88-vdW": -0.41, "RPBE": -0.35, "range": "0.34 eV, 70% of their mean size (0.28 eV without RPBE)", "signs": "agree"}, "clean": {"rev-vdW-DF2": -1.08, "r²SCAN+rVV10": -1.31, "optB88-vdW": -1.08, "RPBE": -1.06}}, "rise_of_the_top_from_the_clean_face_eV": {"rev-vdW-DF2": 0.35, "r²SCAN+rVV10": 0.29, "optB88-vdW": 0.36, "RPBE": 0.45, "range": "0.16 eV, 44% of their mean size (0.07 eV without RPBE)", "signs": "agree"}, "rates": {"about": "By transition-state theory, at kT/h over the highest in free energy of the top and the two sides, with no tunnelling, diffusion or count of equivalent paths. Where two fragments meet, a constant is per site, and is to be multiplied by both coverages. The adsorbate's atoms vibrate harmonically on a rigid slab, with imaginary modes and those under 50 cm⁻¹ raised to that, which understates the entropy of what is loosely bound. They leave out the layer's own vibrations and the entropy of its arrangements.", "°C": [200, 300, 400], "forward": {"rev-vdW-DF2_zero_point_change_to_the_top_eV": -0.01, "rev-vdW-DF2_prefactor_over_the_top_at_300_°C_per_s": "5.3e+10", "log10_rate_constant_per_s": {"rev-vdW-DF2": [0.0, 1.7, 3.0], "r²SCAN+rVV10": [1.1, 2.7, 3.7], "optB88-vdW": [-0.9, 1.0, 2.3], "RPBE": [-1.6, 0.4, 1.8], "range": [2.7, 2.3, 1.9], "range_without_RPBE": [2.0, 1.7, 1.4]}}, "backward": {"rev-vdW-DF2_zero_point_change_to_the_top_eV": -0.05, "rev-vdW-DF2_prefactor_over_the_top_at_300_°C_per_s": "6.6e+12", "log10_rate_constant_per_s": {"rev-vdW-DF2": [-2.9, -0.2, 1.8], "r²SCAN+rVV10": [-3.8, -0.9, 1.2], "optB88-vdW": [-2.9, -0.1, 1.8], "RPBE": [-3.0, -0.2, 1.8], "range": [0.9, 0.8, 0.6], "range_without_RPBE": [0.9, 0.8, 0.6]}}, "from_the_gas": {"about": "Of an ideal gas that is trapped at every collision, and then either leaves or takes this step, on 15 sites a nm². It assumes a free way to where the path begins, which may be a ready hole in the layer, so the real chance may be orders of magnitude lower.", "collisions_per_site_and_s_at_10_Pa": [57000.0, 52000.0, 48000.0], "log10_chance_per_collision_if_the_way_in_is_free": {"rev-vdW-DF2": [-11.9, -10.1, -8.9], "r²SCAN+rVV10": [-10.8, -9.3, -8.2], "optB88-vdW": [-12.5, -10.7, -9.3], "RPBE": [-14.7, -12.5, -10.9], "range": [3.9, 3.2, 2.7], "range_without_RPBE": [1.7, 1.4, 1.1]}}}, "in_rev-vdW-DF2": {"apart": {"H2*": "it lies clear of the slab", "H*": "H to 1 W"}, "along_the_path": {"before": {"eV_against_the_top_on_the_structures_mesh": -1.03, "parting_H1–H2_Å": 0.75, "bonded": "it lies clear of the slab"}, "top": {"eV_against_the_top_on_the_structures_mesh": 0.0, "parting_H1–H2_Å": 0.91, "bonded": "H to 1 Si"}, "after": {"eV_against_the_top_on_the_structures_mesh": -1.2, "parting_H1–H2_Å": 2.86, "bonded": "H to 1 Si; H to 1 W"}}, "at_the_top": {"bonds_to_the_slab_Å": {"H1–Si(s)": [1.84]}, "own_bonds_Å": {"H1–H2": 0.91}, "bader_charge_e": -0.24, "bader_charges_e": {"H1": -0.22, "H2": -0.02}, "work_function_eV": {"the_layer_alone": 6.2, "with_it": 6.15}, "wavenumbers_cm-1": "582i 526 664 807 1014 1840", "to_the_nearest_spectators_Å": ["H2–F(l) 2.62", "H1–F(l) 3.00", "H2–F(l) 4.27"], "structure_Å": "H1 0.00 0.00 -0.50; H2 0.87 0.08 -0.75; Si(s) -1.27 -0.96 -1.44; F(l) 1.76 -1.87 0.76; F(l) -2.05 1.81 0.74; F(l) 4.55 1.61 0.77"}}, "notes_on_the_results": {"doubts": ["H2*, with the layer, moves an atom of the slab by about 1.39 Å, so it doesn't simply lie on the face as that was cut.", "H*, with the layer, moves an atom of the slab by about 1.36 Å, so it doesn't simply lie on the face as that was cut.", "The top, with the layer, moves an atom of the slab by about 1.44 Å, so it doesn't simply lie on the face as that was cut."]}, "run_times": ["a search for a fragment's layers with the learned potential PET-MAD (113 atoms): 4,293 s on 16 vCPUs (AMD EPYC).", "anneals by molecular dynamics, and relaxations with a learned potential, and not DFT (93 atoms): 105 s on one shared H100.", "relaxations with a learned potential, and not DFT (93 atoms): 2 s on one shared H100.", "rev-vdW-DF2 relaxation of a slab in our DFT code, 5 runs (93 atoms): 76 to 130 s each on 16 vCPUs (AMD EPYC, Intel Xeon).", "rev-vdW-DF2 single point on a slab in our DFT code, with a search for lower electronic states, 3 runs (93 to 95 atoms): 24 to 240 s each on 16 vCPUs (AMD EPYC, Intel Xeon).", "a search for a fragment's poses with the learned potential PET-MAD (86 atoms): 230 s on 16 vCPUs (AMD EPYC).", "a search for a step's saddles with the learned potential PET-MAD, 2 runs (86 to 95 atoms): 825 to 2,337 s each on 16 vCPUs (AMD EPYC).", "a search for a fragment's poses among spectators with the learned potential PET-MAD (95 atoms): 546 s on 16 vCPUs (Intel Xeon).", "rev-vdW-DF2 search for a saddle and its ends in our DFT code, with the learned potential PET-MAD choosing the steps (95 atoms): 1,000 s on 16 vCPUs (AMD EPYC).", "r²SCAN+rVV10 single point on a slab in our DFT code, with a search for lower electronic states, 2 runs (93 to 95 atoms): 89 to 137 s each on 16 vCPUs (AMD EPYC).", "optB88-vdW single point on a slab in our DFT code, with a search for lower electronic states, 2 runs (93 to 95 atoms): 48 to 63 s each on 16 vCPUs (AMD EPYC, Intel Xeon).", "RPBE single point on a slab in our DFT code, with a search for lower electronic states, 2 runs (93 to 95 atoms): 44 to 46 s each on 16 vCPUs (AMD EPYC, Intel Xeon).", "rev-vdW-DF2 force constants of an adsorbate by finite differences in our DFT code (95 atoms): 165 s on 16 vCPUs (AMD EPYC)."]}